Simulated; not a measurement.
{"formula": "CsAcZnO3", "space_group": "P2_1/m", "property": "effective masses", "method": {"name": "r²SCAN without spin–orbit coupling or phonons, as the bare bands' conductivity masses, averaged over each edge's carriers at 300 K", "program": "The DFT code and BoltzTraP2 26.3.1"}, "notes": ["A carrier's mass is the harmonic mean over directions.", "The distance to the next band is the least at one k-point, among the states within 0.1 eV of the edge.", "Spin–orbit coupling on its heavy atoms can change the masses markedly.", "Coordinates of k are in the reciprocal axes of the conventional cell.", "The remaining notes are on the crystal's structure and ground state.", "The gap in r²SCAN is typically 20 to 30% too narrow, by our tests.", "With spin–orbit coupling a gap in r²SCAN is usually too narrow, so it needn't be nearer the real one than the gap without."], "caution": "Some of these results are doubtful; see the notes after them.", "structure": {"cell": {"a": 8.325, "b": 3.838, "c": 8.53, "beta": 103.48}, "sites": [["Cs", "2e", 0.2067, 0.25, 0.1798], ["Zn", "2e", 0.61, 0.25, 0.0736], ["Ac", "2e", 0.1691, 0.25, 0.6468], ["O", "2e", 0.4638, 0.25, 0.8604], ["O", "2e", 0.8405, 0.25, 0.1599], ["O", "2e", 0.869, 0.25, 0.5469]], "relaxed_in": "r²SCAN", "starting_structure": "a calculated one from the Alexandria database"}, "values": {"electron_mass_mₑ": 0.43, "electron_masses_by_direction_mₑ": {"at 10° from the normal to the bc plane": 0.36, "along b": 0.44, "at 10° from c": 0.53}, "electron_density_of_states_mass_mₑ": 0.43, "effective_density_of_conduction_states_at_300_K_per_cm3": 7.1e+18, "conduction_bottom_at": "Γ", "distance_to_the_next_conduction_band_eV": 1.67, "hole_mass_mₑ": 4.0, "hole_masses_by_direction_mₑ": {"along b": 2.0, "at 3° from the normal to the ab plane": 6.1, "at 3° from a": 11}, "hole_density_of_states_mass_mₑ": 7.9, "effective_density_of_valence_states_at_300_K_per_cm3": 5.5e+20, "valence_top_at": "near k = (0.48, 0.47, −0.04)", "distance_to_the_next_valence_band_eV": 0.0}, "ground_state": {"method": "r²SCAN", "program": "dft", "energy_above_hull_meV_per_atom": 51, "magnetic_order": "none"}, "notes_on_the_results": {"on_the_method": {"known_error": "We have no test on bands as narrow as its holes', whose masses depend strongly on the functional, and whose real carriers often hop as small polarons, while in our tests the electrons' masses of 12 semiconductors were 8% off HSE06's."}}, "run_times": {"this_property": ["r²SCAN single point with band energies, 2 runs (12 atoms, 36 k-points): 8 s (bands at 1 k-point) and 18 s (bands at 59 k-points) on 4 vCPUs (AMD EPYC).", "r²SCAN single point with band energies, 5 runs (12 atoms, 36 k-points): from 17 s (bands at 283 k-points) to 35 s (bands at 320 k-points) on 16 vCPUs, summing to 2.2 min.", "BoltzTraP2, band interpolation and Boltzmann transport (12 atoms, 7 bands, 762 irreducible k-points): 36 s on 4 vCPUs (AMD EPYC).", "Together these used 39 vCPU-minutes."]}}